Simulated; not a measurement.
{"formula": "YAcWO6", "space_group": "P312", "property": "band gap", "method": {"name": "HSE06, without phonons or spin–orbit coupling, but for the values that name the coupling", "program": "dft"}, "notes": ["The change that spin–orbit coupling makes to the gap is from HSE06 made self-consistent with it."], "values": {"band_gap_eV": 4.69, "gap_type": "direct", "valence_top_at": "Γ", "conduction_bottom_at": "Γ", "least_direct_gap_eV": 4.69, "band_gap_with_spin_orbit_eV": 4.6, "least_direct_gap_with_spin_orbit_eV": 4.6}, "structure": {"cell": {"a": 5.561, "c": 5.198}, "sites": [["Y", "1a", 0, 0, 0], ["Ac", "1d", "1/3", "2/3", 0.5], ["W", "1e", "2/3", "1/3", 0], ["O", "6l", 0.3744, 0.0545, 0.7898]], "relaxed_in": "r²SCAN", "starting_structure": "a calculated one from the Alexandria database"}, "ground_state": {"method": "r²SCAN", "program": "dft", "energy_above_hull_meV_per_atom": 79, "band_gap_eV": 3.65, "band_gap_with_spin_orbit_eV": 3.57, "magnetic_order": "none"}, "notes_on_the_results": {"on_the_method": {"known_error": "In our tests on 35 oxides of early transition metals to which it gave over 4 eV, HSE06's gap was always wider than the measured one, mostly an edge of absorption, by 1.0 eV on average."}}, "run_times": {"this_property": ["HSE06 single point with band energies (9 atoms, 4×4×4 k-mesh, bands at 1 k-point): 26 s on 16 vCPUs (Intel Xeon).", "HSE06 single point (9 atoms, 36 k-points): 19 s on 16 vCPUs (Intel Xeon).", "HSE06+SOC single point (9 atoms, 36 k-points): 2.6 min on 16 vCPUs (Intel Xeon).", "Together these used 54 vCPU-minutes."]}}